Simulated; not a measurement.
{"formula": "BaAu2GaGe", "space_group": "P4/nmm", "property": "relaxed structure and formation energy", "method": {"name": "r²SCAN", "program": "our DFT code", "known_error": "On alloys and other crystals with few anions or none in our tests, it missed measured formation enthalpies by 0.05 eV per atom and volumes by 1.5% on average. Its competing phases and elements may have used any of our builds. Put on one zero, their energies agreed within 0.13 meV per atom in nine of ten, but about one magnetic run in fifty ended in another state."}, "notes": ["A learned potential took the relaxation's first steps, and DFT finished it. No distortion of lower symmetry was looked for, except any that an order of spins or orbitals brings, so the crystal may be unstable against one.", "The values with spin–orbit coupling rest on a further run, with no atom moved. All the others leave it out. In our tests on six compounds, our DFT code and VASP differed by 0.01 eV per atom on average in the coupling's effect on the formation energy.", "The hull is built from a list of measured and predicted phases of these elements, in the same method. Most of those were relaxed by a learned potential and then loosely by DFT, which in a few left the potential's cell as it was.", "In our tests the cohesive energies of 22 transition metals missed by 0.4 eV per atom on average, and a compound carries its elements' errors in proportion.", "The states at the Fermi level are averaged over about 0.1 eV.", "A label such as Au1 counts that element's sites, in the structure's order.", "The formation energy is relative to bcc Ba, fcc Au, α-Ga and diamond Ge.", "Our list of phases has no other structure of this formula, so none was compared."], "values": {"formation_energy_eV_per_atom": -0.583, "energy_above_hull_meV_per_atom": 8, "cohesive_energy_eV_per_atom": 3.7, "band_gap_eV": 0.0, "states_at_fermi_level_per_eV_per_atom": 0.45, "unenhanced_sommerfeld_coefficient_mJ_per_K2_per_mol_of_atoms": 1.06, "density_g_per_cm3": 9.86, "volume_Å3_per_atom": 22.69, "magnetic_order": "none", "formation_energy_with_spin_orbit_eV_per_atom": -0.598, "band_gap_with_spin_orbit_eV": 0.0, "states_at_fermi_level_with_spin_orbit_per_eV_per_atom": 0.44, "dimensions_of_bonding": 3, "is_polar": false, "nearest_neighbours_Å": {"Au–Ga": 2.65, "Au–Ge": 2.66, "Ba–Ge": 3.5}, "neighbours": {"Ba": "4 Ge at 3.50 Å, 8 Au (4 at 3.50 and 4 at 3.55 Å) and 4 Ga at 3.55 Å [1 more Ge at 4.00 Å]", "Au1": "4 Ge at 2.68 Å, 4 Au at 3.26 Å and 4 Ba at 3.50 Å", "Au2": "4 Ga at 2.65 Å, 1 Ge at 2.66 Å and 4 Ba at 3.55 Å", "Ga": "4 Au at 2.65 Å, 4 Ga at 3.26 Å and 4 Ba at 3.55 Å", "Ge": "5 Au (1 at 2.66 and 4 at 2.68 Å) and 4 Ba at 3.50 Å [1 more Ba at 4.00 Å]"}, "lowest_mixture_of_other_formulas": [{"formula": "BaAu3Ga2", "space_group": "Cmcm", "share_of_atoms": 0.6, "formation_energy_eV_per_atom": -0.591, "structure_is_from": "Alexandria"}, {"formula": "Ba2AuGe3", "space_group": "Fmmm", "share_of_atoms": 0.194, "formation_energy_eV_per_atom": -0.731, "structure_is_from": "OQMD"}, {"formula": "Ba4Au3Ge20", "space_group": "Pm-3n", "share_of_atoms": 0.114, "formation_energy_eV_per_atom": -0.365, "structure_is_from": "the Materials Project"}, {"formula": "BaAu3Ge", "space_group": "P4/nmm", "share_of_atoms": 0.091, "formation_energy_eV_per_atom": -0.582, "structure_is_by_analogy": true}], "energy_above_that_mixture_meV_per_atom": 8}, "structure": {"origin_choice": 2, "cell": {"a": 4.611, "c": 10.672}, "sites": [["Ba", "2c", 0.25, 0.25, 0.2471], ["Au", "2a", 0.75, 0.25, 0], ["Au", "2c", 0.25, 0.25, 0.6223], ["Ga", "2b", 0.75, 0.25, 0.5], ["Ge", "2c", 0.25, 0.25, 0.8719]], "relaxed_in": "r²SCAN", "before_relaxation": {"source": "a calculated one from the Open Quantum Materials Database", "space_group": "P4/nmm", "origin_choice": 2, "cell": {"a": 4.677, "c": 10.73}, "sites": [["Ba", "2c", 0.25, 0.25, 0.2477], ["Au", "2a", 0.75, 0.25, 0], ["Au", "2c", 0.25, 0.25, 0.6245], ["Ga", "2b", 0.75, 0.25, 0.5], ["Ge", "2c", 0.25, 0.25, 0.8734]]}}, "notes_on_the_results": {"notes": ["No lower state came from starting with parallel spins."]}, "run_times": {"relaxation_and_ground_state": ["The learned potential PET-MAD, first guess at the structure, which DFT may not use (10 atoms): 12 s on 4 vCPUs (Intel Xeon).", "Our DFT code, r²SCAN single point, 5 runs (10 atoms): from 12 s (144 k-points, light settings) to 23 s (384 k-points) on 4 vCPUs (AMD EPYC), summing to 89 s.", "Our DFT code, r²SCAN relaxation, 2 runs (10 atoms, 4 steps): 9 s (192 k-points) and 12 s (384 k-points) on 16 vCPUs (AMD EPYC).", "Our DFT code, r²SCAN single point with band energies (10 atoms, 196 k-points, bands at 121 k-points): 14 s on 16 vCPUs (AMD EPYC).", "Our DFT code, r²SCAN single point with density of states (10 atoms, 147 k-points, 1,176-point k-mesh for the density of states): 13 s on 16 vCPUs (AMD EPYC).", "Our DFT code, r²SCAN+SOC single point with density of states (10 atoms, 147 k-points, 1,176-point k-mesh for the density of states): 44 s on 16 vCPUs (AMD EPYC).", "Together these used 31 vCPU-minutes."]}}